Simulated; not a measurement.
{"series": "Capture at the levels of F_O in hafnon, HfSiO₄", "what_changes": "the charge", "about": "These values are gathered from the members' own records, and the series may have further members that aren't given here. A pair of members is compared in the methods that have both. The methods disagree on it if two put it in opposite orders, each by more than any stated margin, and it's otherwise too close to tell if one is within that margin. Signs are counted likewise. A percentage is null where the mean size is within the margin. Agreement between methods doesn't show that they're right.", "quantities": [{"quantity": "the level above the valence band, in eV", "methods_and_checks": ["DFT, in supercells of 120 to 224 sites, with the screened hybrid HSE06, r²SCAN with 1/ε∞ of exact exchange (DD-r²SCAN), the middle-range hybrid HISS and plain r²SCAN. Each has its own band edges and its own curves, along the line between the two charges' minima. A small v is a vacancy. HSE06's levels passed their lab check, missing 55 measured ones, mostly in Si, Ge and GaN, by 0.13 eV on average (10% of the gap), while HISS's and r²SCAN's failed it. HSE06's differences within a host missed by 0.14 eV, nearly their own mean size, its only three in oxides were about 0.4 eV too shallow, and no gate oxide or silicon nitride was checked."], "members": [{"member": "(+1/0)", "note": "0 is never the stable charge. Its own record has further notes.", "HSE06": 6.23, "DD-r²SCAN": 7.05, "HISS": 7.04, "r²SCAN": 5.32}, {"member": "(0/-1)", "note": "0 is never the stable charge.", "HSE06": 4.74, "DD-r²SCAN": 5.7, "HISS": 5.55, "r²SCAN": 3.99}], "agreement": {"margin": 0.03, "all methods": {"on_each_member's_sign": {"agree": 2, "disagree": 0}, "on_each_pair's_order": {"disagree": 0}}, "DD-r²SCAN against HSE06": {"on_each_member's_sign": {"agree": 2, "disagree": 0}, "on_each_pair's_order": {"disagree": 0}, "mean_difference": 0.89, "mean_absolute_difference_as_percent_of_the_mean_size": 16.2, "mean_absolute_difference_in_changes_between_members_as_percent_of_their_mean_size": 9.4}, "HISS against HSE06": {"on_each_member's_sign": {"agree": 2, "disagree": 0}, "on_each_pair's_order": {"disagree": 0}, "mean_difference": 0.81, "mean_absolute_difference_as_percent_of_the_mean_size": 14.8, "mean_absolute_difference_in_changes_between_members_as_percent_of_their_mean_size": 0.0}, "r²SCAN against HSE06": {"on_each_member's_sign": {"agree": 2, "disagree": 0}, "on_each_pair's_order": {"disagree": 0}, "mean_difference": -0.83, "mean_absolute_difference_as_percent_of_the_mean_size": 15.1, "mean_absolute_difference_in_changes_between_members_as_percent_of_their_mean_size": 10.7}}}, {"quantity": "the mean of the two charges' relaxation energies, in eV", "methods_and_checks": ["DFT, in supercells of 120 to 224 sites, with the screened hybrid HSE06, r²SCAN with 1/ε∞ of exact exchange (DD-r²SCAN), the middle-range hybrid HISS and plain r²SCAN. Each has its own band edges and its own curves, along the line between the two charges' minima. A small v is a vacancy. These missed their lab check: 20 in HSE06, mostly in GaN, were too large by 0.17 eV on average (53% of their mean), as an offset and not a factor, though changes within a host were good to 28%."], "members": [{"member": "(+1/0)", "note": "0 is never the stable charge. Its own record has further notes. HSE06's and r²SCAN's rest on an extended curve.", "DD-r²SCAN": 2.33, "HISS": 2.36}, {"member": "(0/-1)", "note": "0 is never the stable charge.", "HSE06": 1.88, "DD-r²SCAN": 2.0, "HISS": 2.07, "r²SCAN": 1.78}]}, {"quantity": "the classical barrier to capturing a hole, in eV, where the level is in the gap and the curves give one under 2.5", "methods_and_checks": ["DFT, in supercells of 120 to 224 sites, with the screened hybrid HSE06, r²SCAN with 1/ε∞ of exact exchange (DD-r²SCAN), the middle-range hybrid HISS and plain r²SCAN. Each has its own band edges and its own curves, along the line between the two charges' minima. A small v is a vacancy. These missed their lab check: half of 16 in HSE06 were 0.12 to 2.3 eV where the measured activation energy is under 0.09, so a high one doesn't show that the real capture is slow."], "members": [{"member": "(+1/0)", "note": "0 is never the stable charge. Its own record has further notes."}, {"member": "(0/-1)", "note": "0 is never the stable charge."}]}]}